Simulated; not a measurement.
{"formula": "NH4LiBeF4", "space_group": "Pna2_1", "property": "second-order optical susceptibility", "method": {"name": "r²SCAN perturbation theory to third order, for the electrons at low frequency with the ions held", "program": "The DFT code, with our own scripts for the figures over directions", "known_error": "In our tests on 17 crystals with gaps over 1.5 eV in r²SCAN, a main entry was typically 15% from the one measured with infrared light and at worst 3 times it, in NaNO₂, and small entries were far rougher."}, "notes": ["The response has local fields but no excitons, and keeps r²SCAN's own gap, which is about 7.7 eV on its k-mesh, though a mesh can miss the band edges.", "d is half of χ⁽²⁾, in Voigt's notation with x, y and z along a, b and c. Symmetry, and Kleinman's at low frequency, gives the entries that aren't listed, and all change sign in the inverted crystal.", "A powder's d is Kurtz and Perry's root mean square over orientations, which ignores phase matching. The largest d is a size, without its sign.", "Miller's ratio is the powder's d over the cube of the mean linear susceptibility.", "The groups that contain hydrogen are held in one orientation here. In a real crystal such groups often turn or are disordered, which can average their share of the effect away.", "A direction in square brackets is a lattice vector's.", "The remaining notes are on the crystal's structure and ground state.", "The gap in r²SCAN is typically 20 to 30% too narrow, by our tests."], "values": {"powder_d_pm_per_V": 0.07, "largest_d_with_pump_and_harmonic_polarised_alike_pm_per_V": 0.11, "light_polarised_for_that_d": "along [102]", "d_pm_per_V": {"d33": 0.09, "d31": 0.07, "d32": 0.01}, "refractive_indices_for_light_polarised": {"along a": 1.368, "along b": 1.36, "along c": 1.365}, "miller_ratio_pm_per_V": 0.106}, "structure": {"cell": {"a": 8.693, "b": 8.954, "c": 5.108}, "sites": [["Li", "4a", 0.1906, 0.0856, 0], ["Be", "4a", 0.201, 0.9148, 0.5002], ["N", "4a", 0.0029, 0.7338, 0.0108], ["H", "4a", 0.002, 0.2321, 0.3202], ["H", "4a", 0.0103, 0.8254, 0.1298], ["H", "4a", 0.0953, 0.3245, 0.559], ["H", "4a", 0.0988, 0.6681, 0.0414], ["F", "4a", 0.0218, 0.909, 0.4978], ["F", "4a", 0.2395, 0.2698, 0.1224], ["F", "4a", 0.2421, 0.4322, 0.7123], ["F", "4a", 0.2454, 0.5529, 0.1609]], "relaxed_in": "r²SCAN", "starting_structure": "a calculated one from the Materials Cloud three-dimensional crystals database, as copied in the data set Massive Atomic Diversity"}, "ground_state": {"method": "r²SCAN", "program": "dft", "energy_above_hull_meV_per_atom": 0, "magnetic_order": "none"}, "run_times": {"this_property": ["r²SCAN DFPT Raman tensors and χ⁽²⁾ with their ground state (44 atoms, 12 k-points, 36-point k-mesh for the density and further k-points of its own for the field's response): 51 s on 16 vCPUs (AMD EPYC)."]}}